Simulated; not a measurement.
{"formula": "ReSi", "space_group": "P2_13", "property": "relaxed structure and ground state", "method": {"name": "LDA", "program": "dft", "in_general": "The crystal is relaxed with density functional theory in a plane-wave PAW code, using LDA, the local density approximation, with spin. DFT starts from a learned potential's guess (PET-MAD or PET-OMat) where that lies near the starting structure, and from the starting structure too where the guess goes far. A few collinear magnetic orders are tried wherever a moment survives, and the relaxation keeps the starting symmetry unless such an order lowers it. All this is at 0 K, for perfectly ordered crystals, without zero-point energy, spin–orbit coupling, a Hubbard U or long-range dispersion forces.", "caveats": ["Its PAW files were made for PBE, and in tests two programs' LDA formation energies typically differed by 0.01 eV per atom, and by 0.02 in oxides."]}, "values": {"volume_Å3_per_atom": 13.26, "density_g_per_cm3": 13.42, "formation_energy_eV_per_atom": -0.351, "band_gap_eV": 0.0, "magnetic_order": "none"}, "structure": {"cell": {"a": 4.733}, "sites": [["Re", "4a", 0.1148, 0.1148, 0.1148], ["Si", "4a", 0.4054, 0.4054, 0.4054]], "relaxed_in": "LDA", "starting_structure": "a measured one from the Crystallography Open Database", "before_relaxation": {"space_group": "P2_13", "cell": {"a": 4.775}, "sites": [["Re", "4a", 0.11, 0.11, 0.11], ["Si", "4a", 0.41, 0.41, 0.41]]}}, "measured": ["Measured at an unlisted temperature: a = 4.775 Å (McNees and Searcy, Journal of the American Chemical Society 77, 5290, 1955; COD 4124670). The relaxed volume is 2.6% smaller. In the measured cell, the relaxed fractional coordinates put every atom within 0.04 Å of its measured place."], "notes_on_the_results": {"notes": ["Relaxed ReSi: space group P2_13, 8 atoms in the primitive cell, 13.26 Å³ per atom, 13.42 g/cm³", "Neighbours: Re has 7 Si (1 at 2.38, 3 at 2.48 and 3 at 2.66 Å) and 6 Re at 2.90 Å. Si has 7 Re (1 at 2.38, 3 at 2.48 and 3 at 2.66 Å). The shortest Si–Si distance is 2.93 Å.", "Formation energy: −0.351 eV per atom, from hcp Re (space group P6_3/mmc) and Si (space group Fd-3m).", "Magnetism: no moments. No lower state came from starting with parallel or opposed spins.", "Band gap (LDA): none, so it is a metal. The density of states at the Fermi level, averaged over about 0.1 eV, is 0.64 per eV per atom."]}, "run_times": {"this_calculation": ["LDA single point, 7 runs (8 atoms): from 4 s (5×5×5 k-mesh, spin-polarised) to 10 s (432 k-points, spin-polarised, light settings) on 4 vCPUs (AMD EPYC), summing to 40 s.", "LDA single point, 4 runs (16 atoms, spin-polarised, light settings): from 5 s (6×6×6 k-mesh) to 28 s (216 k-points) on 16 vCPUs, summing to 48 s.", "LDA relaxation (8 atoms, 432 k-points, 6 steps): 8 s on 4 vCPUs (AMD EPYC).", "LDA single point with band energies (8 atoms, 432 k-points, bands at 121 k-points): 8 s on 4 vCPUs (AMD EPYC).", "Together these used 17 vCPU-minutes."]}}